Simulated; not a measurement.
{"formula": "Ba2V4Te3O18", "space_group": "C2/c", "property": "relaxed structure and ground state", "method": {"name": "PBE+D3", "program": "dft", "in_general": "The crystal is relaxed with density functional theory in a plane-wave PAW code, using PBE+D3, with spin. That is PBE, a GGA functional, with the D3(BJ) correction for dispersion forces. DFT starts from a learned potential's guess (PET-MAD or PET-OMat) where that lies near the starting structure, and from the starting structure too where the guess goes far. A few collinear magnetic orders are tried wherever a moment survives, and the relaxation keeps the starting symmetry unless such an order lowers it. All this is at 0 K, for perfectly ordered crystals, without zero-point energy, spin–orbit coupling or a Hubbard U."}, "values": {"volume_Å3_per_atom": 15.14, "density_g_per_cm3": 4.67, "formation_energy_eV_per_atom": -2.106, "band_gap_eV": 2.76, "least_direct_gap_eV": 2.83, "magnetic_order": "none"}, "structure": {"cell": {"a": 20.065, "b": 5.591, "c": 14.755, "beta": 99.01}, "sites": [["Ba", "8f", 0.1637, 0.068, 0.2919], ["V", "8f", 0.0169, 0.1106, 0.1012], ["V", "8f", 0.2256, 0.0208, 0.0872], ["Te", "4e", 0, 0.6281, 0.25], ["Te", "8f", 0.1118, 0.4119, 0.9675], ["O", "8f", 0.0284, 0.185, 0.9838], ["O", "8f", 0.0437, 0.1421, 0.6831], ["O", "8f", 0.0563, 0.2274, 0.3802], ["O", "8f", 0.0761, 0.2972, 0.153], ["O", "8f", 0.0924, 0.3192, 0.8413], ["O", "8f", 0.1696, 0.1283, 0.9856], ["O", "8f", 0.1906, 0.1945, 0.6394], ["O", "8f", 0.1951, 0.407, 0.4343], ["O", "8f", 0.237, 0.2443, 0.1624]], "relaxed_in": "PBE+D3", "starting_structure": "a measured one from the Crystallography Open Database", "before_relaxation": {"space_group": "C2/c", "cell": {"a": 19.81, "b": 5.619, "c": 14.817, "beta": 98.87}, "sites": [["Ba", "8f", 0.164, 0.0646, 0.2953], ["V", "8f", 0.0176, 0.0934, 0.1012], ["V", "8f", 0.2258, 0.0166, 0.0868], ["Te", "4e", 0, 0.6253, 0.25], ["Te", "8f", 0.1101, 0.3997, 0.9691], ["O", "8f", 0.0253, 0.1855, 0.9816], ["O", "8f", 0.0456, 0.155, 0.6861], ["O", "8f", 0.0528, 0.2106, 0.3734], ["O", "8f", 0.0802, 0.2718, 0.1486], ["O", "8f", 0.0906, 0.3262, 0.8438], ["O", "8f", 0.1667, 0.1241, 0.9864], ["O", "8f", 0.1944, 0.2002, 0.6409], ["O", "8f", 0.1944, 0.4144, 0.4371], ["O", "8f", 0.237, 0.2387, 0.1606]]}}, "measured": ["Measured at an unlisted temperature: a = 19.810 Å, b = 5.619 Å, c = 14.817 Å and β = 98.87° (Liang et al., Journal of Solid State Chemistry, 2017; COD 1560485). The relaxed volume is 0.3% larger. In the measured cell, the relaxed fractional coordinates put every atom within 0.19 Å of its measured place."], "notes_on_the_results": {"notes": ["Relaxed Ba₂V₄Te₃O₁₈: space group C2/c, 54 atoms in the primitive cell, 15.14 Å³ per atom, 4.67 g/cm³", "Neighbours: Ba has 10 O at 2.70 to 3.23 Å [1 more O at 3.83 Å]. V1 has 5 O (4 at 1.67 to 1.88 and 1 at 2.18 Å). V2 has 4 O at 1.64 to 1.83 Å [VO₄ tetrahedron, uneven bonds, angles 105 to 115°]. Te1 and Te2 have 4 O at 1.91 to 2.14 Å. O1 has 2 V at 1.83 and 2.18 Å and 1 Te at 2.14 Å. O2, O6 and O8 have 1 V at 1.79 to 1.88 Å, 1 Te at 1.91 to 2.08 Å (V–O–Te 130 to 137°) and 1 Ba at 2.83 to 3.05 Å. O3 and O4 have 1 V at 1.67 Å and 1 Ba at 2.79 to 2.83 Å. O5 has 2 Te at 1.91 and 2.13 Å (127° apart) and 1 Ba at 2.76 Å. O7 has 1 V at 1.64 Å and 2 Ba at 2.81 and 3.23 Å. O9 has 1 V at 1.66 Å and 2 Ba at 2.70 and 2.77 Å. The shortest V–V distance is 3.20 Å and Ba–V 3.45 Å.", "DFT ends in this structure both from the starting structure and from a learned potential's guess.", "Formation energy: −2.106 eV per atom, from bcc Ba (space group Im-3m), bcc V (space group Im-3m), trigonal Te (space group P3_121) and O₂ molecules.", "Magnetism: no moments survive from a start with parallel spins.", "Band gap (PBE+D3): 2.76 eV, indirect, from the zone-boundary point k = (1, 0, 0) to a point near k = (0, 0.13, 0). The least direct gap is 2.83 eV, at a point near k = (1, 0.07, 0). Here k is in the reciprocal axes of the conventional cell."]}, "run_times": {"this_calculation": ["The learned potential PET-OMat, first guess at the structure, which DFT may not use (54 atoms): 11 s on 4 vCPUs (Intel Xeon).", "PBE+D3 single point, 3 runs (54 atoms): from 18 s to 37 s (both of those: 15 k-points, spin-polarised) on 16 vCPUs (AMD EPYC), summing to 74 s.", "PBE+D3 relaxation, 2 runs (54 atoms): 30 s (15 k-points, 11 steps) and 50 s (10 k-points, 10 steps) on 16 vCPUs.", "PBE+D3 single point with band energies, 3 runs (54 atoms, 15 k-points): from 24 s (bands at 45 k-points) to 52 s (bands at 36 k-points) on 16 vCPUs (AMD EPYC), summing to 1.7 min.", "s-dftd3, D3 dispersion energies at several volumes (54 atoms): 1 s on 4 vCPUs (AMD EPYC).", "Together these used 69 vCPU-minutes."]}}